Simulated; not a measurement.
{"formula": "Ag2VI3O11", "space_group": "Pbca", "property": "a calculation that gave no result", "of": "relaxed structure and ground state", "method": {"name": "PBE", "program": "VASP 6.6.1", "in_general": "The crystal is relaxed with density functional theory in VASP, a plane-wave PAW code, using PBE, a GGA functional, with spin. DFT starts from a learned potential's guess (PET-MAD or PET-OMat) where that lies near the starting structure, and from the starting structure too where the guess goes far. A few collinear magnetic orders are tried wherever a moment survives, and the relaxation keeps the starting symmetry unless such an order lowers it. All this is at 0 K, for perfectly ordered crystals, without zero-point energy, spin–orbit coupling, a Hubbard U or long-range dispersion forces. VASP gives the energies, forces and stresses, and our own optimiser moves the atoms and the cell, with the stress corrected for the finite cutoff."}, "notes": ["Its times may leave out other runs that it had begun."], "structure": {"relaxed_in": null, "starting_structure": "a measured one from the Crystallography Open Database", "before_relaxation": {"space_group": "Pbca", "cell": {"a": 7.172, "b": 35.245, "c": 7.776}, "sites": [["Ag", "8c", 0.0529, 0.0834, 0.2249], ["Ag", "8c", 0.0536, 0.2385, 0.7829], ["V", "8c", 0.0485, 0.5805, 0.7778], ["I", "8c", 0.1777, 0.6847, 0.0531], ["I", "8c", 0.1871, 0.6484, 0.5332], ["I", "8c", 0.2482, 0.0076, 0.0165], ["O", "8c", 0.0179, 0.1196, 0.8801], ["O", "8c", 0.0458, 0.6867, 0.4612], ["O", "8c", 0.0545, 0.5301, 0.9022], ["O", "8c", 0.0561, 0.0369, 0.9447], ["O", "8c", 0.0747, 0.1869, 0.4173], ["O", "8c", 0.0835, 0.6055, 0.947], ["O", "8c", 0.1813, 0.6896, 0.8229], ["O", "8c", 0.202, 0.6213, 0.3351], ["O", "8c", 0.2211, 0.5312, 0.2225], ["O", "8c", 0.2207, 0.7336, 0.1053], ["O", "8c", 0.2348, 0.0738, 0.6925]]}}, "notes_on_the_results": {"notes": ["It was stopped before it finished."]}, "run_times": {"this_calculation": ["The learned potential PET-OMat, first guess at the structure, which DFT may not use (136 atoms): 37 s on 4 vCPUs (AMD EPYC).", "VASP, PBE single point, 4 runs (136 atoms, 9 k-points, light settings): from 73 min to 9.1 h (both of those: spin-polarised) on 32 vCPUs (AMD EPYC), summing to 20 h.", "The learned potential PET-OMat, finite-difference Hessian to precondition DFT's relaxation, 4 runs (136 atoms): 36 to 54 s each on 4 vCPUs (AMD EPYC), summing to 3.0 min.", "VASP, PBE relaxation, unfinished, 2 runs (136 atoms): 5.0 h (18 k-points) and 10 h (12 k-points) on 32 vCPUs (AMD EPYC).", "VASP, PBE relaxation, 2 runs (136 atoms): 5.3 h (9 k-points, 6 steps) and 8.1 h (4 k-points, 8 steps) on 32 vCPUs (AMD EPYC).", "Together these used 1538 vCPU-hours."]}}